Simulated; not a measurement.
{"stack_from_the_bottom_up": "Cu(111) | 4 atomic planes of Mo(110) | Cu(111)", "subject": "The electrical resistance and the adhesion of a thin crystalline layer between two conductors, as at the floor of a via in a chip's wiring.", "series": ["Conductors on both sides of 4 atomic planes of Mo(110) (what changes is the conductor, and with it the match of the lattices)", "Films of Mo(110) between two crystals of Cu(111) (what changes is the film's thickness)", "Liners between two crystals of Cu(111) (what changes is the liner, which is one sheet, a film of about 1 nm, or a few such films)"], "method": {"structure": "Plane-wave PAW r²SCAN in our DFT code, at 0 K, with a smooth cutoff centred on 450 eV and no spin–orbit coupling. The slab has 132 atoms and 56 Å², with vacuum beyond it and a dipole correction. Its crystals share one plane lattice, at which each bulk was relaxed along the normal. Each lead's outer planes keep that bulk's spacing, and the upper ones move as one block. The rest was relaxed with 14 k-points in the plane and 0.2 eV of Gaussian smearing, without spin.", "search": "The learned potentials PET-MAD-XS and PET-MAD proposed forms, in 360 relaxations and short anneals. Those varied each crystal's translation and twin, and the number of each lead's atoms at its face (by whole formula units), which come from or go to its bulk. 2 of 2 independent searches ended within 0.01 J/m² of PET-MAD's lowest. r²SCAN relaxed 5 forms, and the lowest that kept both leads' crystals whole is given. The faces, their terminations and orientation, and the repeat were chosen, and not searched. The interfaces were kept sharp, so mixing and reaction weren't tried.", "resistance": "Landauer transmission at zero bias between two semi-infinite perfect crystals, from plane-wave PAW DFT in our DFT code, in r²SCAN, PBEsol and LAK (the meta-GGA of Lebeda, Aschebrock and Kümmel), all on one structure. The junction's potential comes from a slab of 232 atoms, with about 15 Å or more of each crystal, k-points that span 38 Å or more, a Gaussian smearing of 0.1 eV and no search for lower electronic states. Each crystal's potential comes from a bulk run of its own. The plane waves fade out smoothly around 450 eV in r²SCAN, 360 eV in PBEsol and 570 eV in LAK. The conductance per area, G, is averaged over the electrons' energies at 300 K, with the atoms at rest, and is summed over 90 inequivalent k-points in r²SCAN, on a fixed mesh of 22×8. With G₁ and G₂ the perfect crystals' ballistic conductances, the specific resistance is 1/G − (1/G₁ + 1/G₂)/2, a formula that takes the arriving electrons' directions to be randomised. 1 fΩ m² is 10⁻¹⁵ Ω m².", "adhesion": "The work of adhesion parts two materials. A bare lead is left with a perfect, pure face, for which any atoms come from or go to its bulk, and a film stays on its other side. The stack has the same layers from both ends, so only its upper side was parted. Each half keeps the stack's plane lattice, and was shaken and relaxed by r²SCAN, with no search for reconstructions. The energies are single points with 32 k-points and 0.15 eV of smearing, extrapolated to none, each with a search for lower electronic states, which tries other magnetic orders in r²SCAN only. PBEsol and RPBE use r²SCAN's structures, scaled evenly to their own mean volume of the two leads."}, "checks_and_errors": {"resistance": "This method missed its lab check. On sharp joins of 27 pairs of elemental metals, the main method differed from the resistances measured in cold, mostly sputtered multilayers by a factor of 1.8 on average, with 16 too high, and several off by over threefold. A magnet counted by a quarter of the sum of its two spins' resistances. Without the 4 pairs that mix most in those samples the mean factor was 1.6. Where two pairs' measurements differ by over 75%, it ordered them rightly 83% of the time. Through a layer of h-BN it was many orders of magnitude under the one measurement, whose transferred sheet may not have been in clean contact. We found no usable measurement for a conducting liner, a residue or a compound's join. As a second code, SIESTA with TBtrans repeated 88 of our smaller junctions in PBEsol, on the same structures and by the same formula. Of those, 53 had a liner or residue, and 81 were drawn at random. It gave no result on 2 more. It hadn't finished 2 more. Our DFT code's whole resistance differed from SIESTA's by a median 1.9%, and by at most 17%.", "adhesion": "Works of adhesion missed our lab check, on 12 similar pairs, nearly all with Cu. Clean cells at 0 K differed from the measurements, most of which were made hot, by 99% of their size on average (10 too high).", "our_tests_of_these_stacks": "In 12 stacks, longer leads with refined k-points moved the resistance by under 4%, but by 9% through graphene. In eight, denser k-points moved the work by under 1%. Relaxing 4 Å more of each lead moved the work by up to 3%, and the resistance by up to 4% in six joins and by 5, 9 and 21% through three crystalline films. In 11 such stacks drawn at random, a search of twice the effort from another seed found a form over 0.01 J/m² lower once, by 0.08 J/m². The match matters more: Mo(001) | TiN(001) | Mo(001) had about three times the resistance and twice the adhesion with Mo[100] along TiN[110], atom for atom, as with their cube axes aligned, at 8:9 cells.", "limits": "The film has no vacancies or grain boundaries, and its atoms are at rest, so it lacks a real film's own resistivity, and its resistance needn't rise with its thickness. A real liner is often amorphous, off its formula or oxidised. A small repeat has no widely spaced misfit dislocations, and fixes the crystals' orientation and strain."}, "layers_in_r²SCAN": {"lower Cu": {"crystal": "fcc", "surface_cells": 10, "principal_strains_in_the_plane_percent": [0.6, -0.1], "strain_along_the_normal_percent": -0.2}, "Mo": {"crystal": "bcc", "surface_cells": 8, "principal_strains_in_the_plane_percent": [0.2, -1.1], "height_from_its_lowest_atom_to_its_highest_A": 6.68, "mean_and_largest_distance_of_an_atom_from_its_crystal's_site_A": [0.04, 0.08], "least_angle_between_its_closest_rows_and_those_of_the_crystal_below_deg": 6}, "upper Cu": {"crystal": "fcc", "surface_cells": 10, "principal_strains_in_the_plane_percent": [0.6, -0.1], "strain_along_the_normal_percent": -0.2, "least_angle_between_its_closest_rows_and_those_of_the_crystal_below_deg": 6, "orientation": "the lower lead's"}, "atoms_added_to_the_lower_and_the_upper_lead's_perfect_face": [0, 0]}, "resistance": {"by_method": {"r²SCAN": {"specific_resistance_fOhm_m2": 1.44, "conductance_per_fOhm_m2": 0.4267, "perfect_crystal's_ballistic_conductance_per_fOhm_m2": 1.11, "percent_of_channels_reflected": 61.6, "change_in_the_resistance_on_every_other_k_point_percent": -4.7}, "PBEsol": {"specific_resistance_fOhm_m2": 1.34, "conductance_per_fOhm_m2": 0.4459, "perfect_crystal's_ballistic_conductance_per_fOhm_m2": 1.11, "percent_of_channels_reflected": 59.8, "change_in_the_resistance_on_every_other_k_point_percent": -4.9}, "LAK": {"specific_resistance_fOhm_m2": 1.55, "conductance_per_fOhm_m2": 0.4087, "perfect_crystal's_ballistic_conductance_per_fOhm_m2": 1.11, "percent_of_channels_reflected": 63.2, "change_in_the_resistance_on_every_other_k_point_percent": -3.0}}, "range_across_methods_as_percent_of_their_mean": 14.3, "what_it_adds_to_a_via_of_10_by_10_nm_in_r²SCAN_ohm": 14.4}, "adhesion": {"Mo | upper Cu": {"work_of_adhesion_J_m2": {"r²SCAN": 3.59, "PBEsol": 3.83, "RPBE": 2.86}, "work_functions_of_the_parted_faces_in_r²SCAN_eV": {"lower half": 4.61, "upper half": 4.84}}}, "other_low_forms": [{"upper_lead's_orientation": "turned by 180° about the normal from the given form's", "r²SCAN_energy_over_the_given_form_J_m2": 0.022, "r²SCAN_specific_resistance_fOhm_m2": 1.48}], "bonds_and_charges_in_r²SCAN": {"lower Cu | Mo": {"spacing_of_the_two_first_layers_A": 2.26, "their_ranges_of_heights_A": [0.1, 0.03], "pairs_of_the_two_materials": {"Cu-Mo": {"shortest_A": 2.63, "within_3.32_A": {"per_nm2": 50.3, "mean_A": 2.79}}}, "atoms_at_the_interface": {"lower Cu": {"Cu": {"atoms": 10, "mean_bader_charge_e": -0.12}}, "Mo": {"Mo": {"atoms": 8, "mean_bader_charge_e": 0.14}}}}, "Mo | upper Cu": {"spacing_of_the_two_first_layers_A": 2.26, "their_ranges_of_heights_A": [0.03, 0.1], "pairs_of_the_two_materials": {"Mo-Cu": {"shortest_A": 2.63, "within_3.32_A": {"per_nm2": 46.7, "mean_A": 2.75}}}, "atoms_at_the_interface": {"Mo": {"Mo": {"atoms": 8, "mean_bader_charge_e": 0.14}}, "upper Cu": {"Cu": {"atoms": 10, "mean_bader_charge_e": -0.12}}}}, "the leads' deeper relaxed planes": {"lower Cu": {"Cu": {"atoms": 20, "mean_bader_charge_e": 0.0}}, "upper Cu": {"Cu": {"atoms": 20, "mean_bader_charge_e": 0.0}}}, "net_bader_charge_e_per_nm2": {"lower Cu": -2.2, "Mo": 4.5, "upper Cu": -2.2}}, "structure": {"about": "The relaxed slab. Its first 20 atoms and its next 20 are perfect crystal, which the lower and the upper lead continue.", "cell_A": [[4.4048, 0.0, 0.0], [0.0, 12.6289, 0.0], [0.0, 0.0, 41.0]], "atoms_A": [["Cu", 2.969, 5.052, 8.561], ["Cu", 0.767, 6.314, 8.561], ["Cu", 2.969, 7.577, 8.561], ["Cu", 0.767, 8.84, 8.561], ["Cu", 2.969, 10.103, 8.561], ["Cu", 0.767, 11.366, 8.561], ["Cu", 2.969, 0.0, 8.561], ["Cu", 0.767, 1.263, 8.561], ["Cu", 2.969, 2.526, 8.561], ["Cu", 0.767, 3.789, 8.561], ["Cu", 3.712, 6.314, 6.5], ["Cu", 1.509, 7.577, 6.5], ["Cu", 3.712, 8.84, 6.5], ["Cu", 1.509, 10.103, 6.5], ["Cu", 3.712, 11.366, 6.5], ["Cu", 1.509, 0.0, 6.5], ["Cu", 3.712, 1.263, 6.5], ["Cu", 1.509, 2.526, 6.5], ["Cu", 3.712, 3.789, 6.5], ["Cu", 1.509, 5.052, 6.5], ["Cu", 3.012, 8.691, 32.133], ["Cu", 0.809, 9.954, 32.133], ["Cu", 3.012, 11.217, 32.133], ["Cu", 0.809, 12.48, 32.133], ["Cu", 3.012, 1.114, 32.133], ["Cu", 0.809, 2.377, 32.133], ["Cu", 3.012, 3.64, 32.133], ["Cu", 0.809, 4.903, 32.133], ["Cu", 3.012, 6.166, 32.133], ["Cu", 0.809, 7.428, 32.133], ["Cu", 2.269, 7.428, 34.194], ["Cu", 0.067, 8.691, 34.194], ["Cu", 2.269, 9.954, 34.194], ["Cu", 0.067, 11.217, 34.194], ["Cu", 2.269, 12.48, 34.194], ["Cu", 0.067, 1.114, 34.194], ["Cu", 2.269, 2.377, 34.194], ["Cu", 0.067, 3.64, 34.194], ["Cu", 2.269, 4.903, 34.194], ["Cu", 0.067, 6.166, 34.194], ["Cu", 0.94, 1.246, 14.754], ["Cu", 3.238, 2.51, 14.808], ["Cu", 1.028, 3.786, 14.803], ["Cu", 3.124, 5.047, 14.744], ["Cu", 0.765, 6.296, 14.707], ["Cu", 2.823, 7.548, 14.744], ["Cu", 0.537, 8.819, 14.796], ["Cu", 2.744, 10.106, 14.791], ["Cu", 0.634, 11.373, 14.735], ["Cu", 2.988, -0.004, 14.708], ["Cu", 1.574, 2.518, 12.7], ["Cu", 3.774, 3.784, 12.697], ["Cu", 1.539, 5.055, 12.678], ["Cu", 3.687, 6.33, 12.661], ["Cu", 1.439, 7.592, 12.665], ["Cu", 3.619, 8.842, 12.686], ["Cu", 1.418, 10.088, 12.683], ["Cu", 3.647, 11.339, 12.661], ["Cu", 1.492, 12.604, 12.662], ["Cu", 3.748, 1.249, 12.681], ["Cu", 2.25, 3.785, 10.627], ["Cu", 0.037, 5.051, 10.621], ["Cu", 2.225, 6.318, 10.61], ["Cu", 0.013, 7.582, 10.606], ["Cu", 2.213, 8.84, 10.61], ["Cu", 0.011, 10.094, 10.609], ["Cu", 2.216, 11.354, 10.606], ["Cu", 0.025, -0.01, 10.611], ["Cu", 2.242, 1.256, 10.622], ["Cu", 0.049, 2.522, 10.627], ["Mo", 1.907, 11.847, 17.006], ["Mo", 4.064, 0.798, 17.013], ["Mo", 1.835, 2.379, 17.034], ["Mo", 4.041, 3.957, 17.031], ["Mo", 1.871, 5.537, 17.01], ["Mo", 4.119, 7.114, 17.009], ["Mo", 1.945, 8.692, 17.026], ["Mo", 4.144, 10.269, 17.023], ["Mo", 1.92, 10.272, 19.23], ["Mo", 4.1, 11.85, 19.227], ["Mo", 1.872, 0.797, 19.229], ["Mo", 4.059, 2.376, 19.234], ["Mo", 1.861, 3.957, 19.234], ["Mo", 4.085, 5.536, 19.229], ["Mo", 1.908, 7.113, 19.227], ["Mo", 4.126, 8.692, 19.23], ["Mo", 1.924, 8.692, 21.459], ["Mo", 4.119, 10.273, 21.463], ["Mo", 1.894, 11.85, 21.466], ["Mo", 4.071, 0.798, 21.465], ["Mo", 1.856, 2.378, 21.463], ["Mo", 4.066, 3.957, 21.466], ["Mo", 1.887, 5.535, 21.467], ["Mo", 4.114, 7.112, 21.462], ["Mo", 1.931, 7.113, 23.671], ["Mo", 4.15, 8.691, 23.657], ["Mo", 1.934, 10.271, 23.671], ["Mo", 4.096, 11.851, 23.689], ["Mo", 1.851, 0.802, 23.678], ["Mo", 4.035, 2.379, 23.666], ["Mo", 1.848, 3.956, 23.678], ["Mo", 4.091, 5.534, 23.689], ["Cu", 0.882, 12.467, 25.979], ["Cu", 3.207, 1.096, 25.924], ["Cu", 1.05, 2.377, 25.891], ["Cu", 3.205, 3.657, 25.924], ["Cu", 0.879, 4.916, 25.979], ["Cu", 2.922, 6.166, 25.973], ["Cu", 0.585, 7.419, 25.913], ["Cu", 2.732, 8.692, 25.879], ["Cu", 0.584, 9.964, 25.911], ["Cu", 2.924, 11.218, 25.974], ["Cu", 0.06, 11.231, 28.024], ["Cu", 2.316, 12.502, 28.036], ["Cu", 0.15, 1.128, 28.02], ["Cu", 2.365, 2.376, 28.004], ["Cu", 0.15, 3.623, 28.02], ["Cu", 2.317, 4.879, 28.035], ["Cu", 0.061, 6.15, 28.025], ["Cu", 2.218, 7.424, 28.004], ["Cu", 0.0, 8.691, 27.991], ["Cu", 2.217, 9.957, 28.003], ["Cu", 3.734, 9.956, 30.068], ["Cu", 1.545, 11.223, 30.077], ["Cu", 3.761, 12.489, 30.087], ["Cu", 1.565, 1.122, 30.086], ["Cu", 3.768, 2.377, 30.083], ["Cu", 1.565, 3.633, 30.087], ["Cu", 3.762, 4.895, 30.087], ["Cu", 1.546, 6.161, 30.078], ["Cu", 3.735, 7.428, 30.068], ["Cu", 1.526, 8.692, 30.066]]}, "run_times": ["r²SCAN relaxation of a bulk crystal, in our DFT code, 2 runs (1 atoms): 4 to 5 s each on 8 vCPUs (AMD EPYC).", "r²SCAN relaxation of the bulk crystals on their common plane lattice, in our DFT code (1 atoms): 57 s on 16 vCPUs (AMD EPYC 9755).", "search for the stack's forms with the learned potentials PET-MAD-XS and PET-MAD, 2 runs (132 atoms): 471 to 478 s each on 16 vCPUs (AMD EPYC).", "r²SCAN relaxation of the stack, in our DFT code, 5 runs (130 to 132 atoms): 227 to 1,127 s each on 16 vCPUs (AMD EPYC, AMD EPYC 9755, Intel Xeon, Intel Xeon 6975P-C).", "r²SCAN single point of a strained bulk crystal, in our DFT code (1 atoms): 48 s on 16 vCPUs (Intel Xeon 6975P-C).", "r²SCAN single point, in our DFT code, 2 runs (132 atoms): 80 to 82 s each on one H100.", "r²SCAN relaxation of one of the parted halves, in our DFT code, 2 runs (50 to 82 atoms): 181 to 182 s each on 16 vCPUs (AMD EPYC, AMD EPYC 9755).", "r²SCAN single point, in our DFT code, 2 runs (50 to 82 atoms): 836 to 2,073 s each on 16 vCPUs (Intel Xeon, Intel Xeon 6975P-C).", "PBEsol relaxation of a bulk crystal, in our DFT code (1 atoms): 5 s on 8 vCPUs (AMD EPYC).", "PBEsol single point, in our DFT code, 2 runs (50 to 82 atoms): 171 to 989 s each on 16 vCPUs (AMD EPYC, Intel Xeon Platinum 8488C).", "RPBE relaxation of a bulk crystal, in our DFT code (1 atoms): 5 s on 8 vCPUs (AMD EPYC).", "RPBE single point, in our DFT code, 2 runs (50 to 82 atoms): 332 to 859 s each on 16 vCPUs (Intel Xeon, Intel Xeon 6975P-C).", "PBEsol single point, in our DFT code (132 atoms): 34 s on one H100.", "RPBE single point, in our DFT code (132 atoms): 41 s on one H100.", "r²SCAN transmission in our DFT code, 2 runs (232 atoms): 102 s each on one H100.", "PBEsol transmission in our DFT code (232 atoms): 100 s on one H100.", "LAK transmission in our DFT code (232 atoms): 141 s on one H100."]}